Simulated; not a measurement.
{"formula": "K6ZnBi5", "space_group": "Pmmn", "property": "band gap", "method": {"name": "HSE06, without phonons or spin–orbit coupling, but for the values that name the coupling", "program": "dft", "known_error": "In our tests HSE06 closed several narrow gaps, of up to 0.3 eV, and an optical one of 0.75 eV. A zero can also be false where the real crystal has a lower symmetry."}, "structure": {"origin_choice": 2, "cell": {"a": 5.477, "b": 15.207, "c": 11.477}, "sites": [["K", "2a", 0.25, 0.25, 0.1072], ["K", "2a", 0.25, 0.25, 0.7532], ["K", "4e", 0.25, 0.1181, 0.4393], ["K", "4e", 0.25, 0.518, 0.8153], ["Zn", "2b", 0.25, 0.75, 0.4615], ["Bi", "2b", 0.25, 0.75, 0.6927], ["Bi", "4e", 0.25, 0.6016, 0.3316], ["Bi", "4e", 0.25, 0.6504, 0.0812]], "relaxed_in": "r²SCAN+rVV10", "starting_structure": "a calculated one from the Materials Project"}, "values": {"band_gap_eV": 0.0, "band_gap_with_spin_orbit_eV": 0.0}, "ground_state": {"method": "r²SCAN+rVV10", "program": "dft", "energy_above_hull_meV_per_atom": 0, "band_gap_eV": 0.0, "band_gap_with_spin_orbit_eV": 0.0, "magnetic_order": "none"}, "notes_on_the_results": {"notes": ["When HSE06 is made self-consistent with spin–orbit coupling, there is still no gap.", "The remaining notes are on the crystal's structure and ground state.", "Spin–orbit coupling takes the ground state's density of states at the Fermi level from 0.21 to 0.15 per eV per atom."]}, "run_times": {"this_property": ["HSE06 single point with band energies, 2 runs (24 atoms): 39 s (6 k-points, bands at 8 k-points) and 39 s (12 k-points, bands at 6 k-points) on 32 vCPUs (AMD EPYC).", "r²SCAN+SOC single point with band energies (24 atoms, 36 k-points, with a search for the band edges over many further k-points): 47 s on 16 vCPUs (AMD EPYC).", "HSE06+SOC single point with band energies (24 atoms, 12 k-points, bands at 4 k-points): 10 min on 8 vCPUs (AMD EPYC).", "r²SCAN single point (24 atoms, 12 k-points): 16 s on 4 vCPUs (AMD EPYC).", "r²SCAN single point (24 atoms, 120 k-points): 27 s on 16 vCPUs (AMD EPYC).", "r²SCAN single point with band energies (24 atoms, 60 k-points, bands at 77 k-points): 46 s on 16 vCPUs (AMD EPYC).", "Together these used 2.6 vCPU-hours."]}}